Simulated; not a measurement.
{"formula": "C3H5NO3", "space_group": "P2_1/c", "property": "effective masses", "method": {"name": "r²SCAN+rVV10 without spin–orbit coupling or phonons, as the bare bands' conductivity masses, averaged over each edge's carriers at 300 K", "program": "The DFT code and BoltzTraP2 26.3.1"}, "notes": ["A carrier's mass is the harmonic mean over directions.", "The distance to the next band is the least at one k-point, among the states within 0.1 eV of the edge.", "Coordinates of k are in the reciprocal axes of the conventional cell.", "The remaining notes are on the crystal's structure and ground state.", "In a crystal of molecules, the gap in r²SCAN+rVV10 was typically 35 to 45% narrower than by G₀W₀ in our tests."], "values": {"electron_mass_mₑ": 4.3, "electron_masses_by_direction_mₑ": {"at 4° from [101]": 3.4, "along b": 3.5, "along [10−1]": 8.3}, "electron_density_of_states_mass_mₑ": 4.2, "effective_density_of_conduction_states_at_300_K_per_cm3": 2.2e+20, "conduction_bottom_at": "Γ", "distance_to_the_next_conduction_band_eV": 0.03, "hole_mass_mₑ": 4.7, "hole_masses_by_direction_mₑ": {"at 11° from the normal to the bc plane": 3.5, "at 11° from c": 5.2, "along b": 6.5}, "hole_density_of_states_mass_mₑ": 7.0, "effective_density_of_valence_states_at_300_K_per_cm3": 4.6e+20, "valence_top_at": "near k = (0.05, 0, 0.24)", "distance_to_the_next_valence_band_eV": 0.0}, "structure": {"cell": {"a": 7.383, "b": 9.012, "c": 6.835, "beta": 116.94}, "sites": [["C", "4e", 0.0566, 0.1336, 0.1822], ["C", "4e", 0.161, 0.6644, 0.3728], ["C", "4e", 0.4128, 0.5831, 0.2647], ["H", "4e", 0.1546, 0.0322, 0.6957], ["H", "4e", 0.1753, 0.7215, 0.8284], ["H", "4e", 0.25, 0.6563, 0.5515], ["H", "4e", 0.2816, 0.213, 0.1401], ["H", "4e", 0.4582, 0.4984, 0.1804], ["O", "4e", 0.1352, 0.2406, 0.1138], ["O", "4e", 0.1468, 0.0211, 0.2739], ["O", "4e", 0.4804, 0.1939, 0.1463], ["N", "4e", 0.2358, 0.561, 0.2651]], "relaxed_in": "r²SCAN+rVV10", "starting_structure": "a measured one from the Crystallography Open Database"}, "ground_state": {"method": "r²SCAN+rVV10", "program": "dft", "energy_above_hull_meV_per_atom": 153, "magnetic_order": "none"}, "notes_on_the_results": {"notes": ["The remaining notes are on the crystal's structure and ground state.", "Its volume ends 7% smaller than in the measured structure from which it began. The calculation leaves out thermal and zero-point expansion."], "on_the_method": {"known_error": "We have no test on crystals of molecules or on bands as narrow as its electrons' and holes', whose masses depend strongly on the functional, and whose real carriers often hop as small polarons."}}, "run_times": {"this_property": ["r²SCAN+rVV10 single point with band energies, 6 runs (48 atoms, 24 k-points): from 8 s (bands at 1 k-point) to 29 s (bands at 320 k-points) on 16 vCPUs (AMD EPYC), summing to 2.0 min.", "BoltzTraP2, band interpolation and Boltzmann transport (48 atoms, 12 bands, 469 irreducible k-points): 12 s on 4 vCPUs (AMD EPYC).", "Together these used 32 vCPU-minutes."]}}